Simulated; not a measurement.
{"formula": "NaAuS", "space_group": "Ccce", "property": "spin–orbit splittings at the band edges", "method": {"name": "r²SCAN with spin–orbit coupling", "program": "dft", "known_error": "In our tests on 11 semiconductors with no atom heavier than tellurium, r²SCAN's split-off energies were typically 5% under the measured ones (in Carrier and Wei, arXiv:cond-mat/0403409), while its gaps are usually too narrow, and its spin splittings have had only one test against measurement (Sakano et al., arXiv:1205.3005)."}, "notes": ["The bands, and so the gap, were made self-consistent with spin–orbit coupling, with no atom moved.", "The crystal has an inversion, which with time reversal keeps every level twofold, so no band's spins are split.", "Coordinates of k are in the reciprocal axes of the conventional cell.", "The remaining notes are on the crystal's structure and ground state.", "The gap in r²SCAN is typically 20 to 30% too narrow, by our tests."], "structure": {"origin_choice": 2, "cell": {"a": 14.696, "b": 21.18, "c": 7.095}, "sites": [["Na", "8e", 0.247, 0.25, 0.25], ["Na", "8f", 0, 0.1369, 0.25], ["Na", "16i", 0.188, 0.065, 0.0859], ["Au", "8d", 0, 0, 0], ["Au", "8g", 0, 0.25, 0.5291], ["Au", "16i", 0.1223, 0.1268, 0.7199], ["S", "16i", 0.1293, 0.0607, 0.4609], ["S", "16i", 0.1295, 0.1878, 0.9912]], "relaxed_in": "r²SCAN", "starting_structure": "a calculated one from the Materials Project"}, "values": {"r²SCAN_gap_without_the_coupling_eV": 2.51, "r²SCAN_gap_with_the_coupling_eV": 2.46, "valence_top_at": "near k = (0, 1, 0.46)", "conduction_bottom_at": "Γ", "valence_spin_splitting_meV": 0, "valence_spin_splitting_coefficient_α_eV_Å": 0, "conduction_spin_splitting_meV": 0, "conduction_spin_splitting_coefficient_α_eV_Å": 0}, "ground_state": {"method": "r²SCAN", "program": "dft", "energy_above_hull_meV_per_atom": 0, "magnetic_order": "none"}, "notes_on_the_results": {"notes": ["Without the coupling, the conduction edge at Γ has three levels within 272 meV. With it, the second pair of levels there lies 116 meV higher than the first, and the third 168 meV higher. The closest fit to one threefold level has a split-off energy of under 1 meV. That doesn't count as a value, since the fit misses one of the levels by 61 meV.", "Without the coupling, the valence edge isn't a threefold level that lies clear of the other bands, so it gets no split-off energy."]}, "run_times": {"this_property": ["r²SCAN+SOC single point with band energies (48 atoms, 12 k-points, with a search for the band edges over many further k-points): 70 s on 16 vCPUs (AMD EPYC)."]}}